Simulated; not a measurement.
{"formula": "Ba4AgSe3", "space_group": "Pmmm", "property": "plasma frequency and Fermi velocity", "method": {"name": "r²SCAN+rVV10", "program": "The DFT code and BoltzTraP2 26.3.1", "known_error": "In our tests on 28 metals, its plasma frequencies missed the measured ones by 13% in the median and were mostly too high, most of all in the magnets Fe and FeSn, at 1.7 and 2.6 times the measured."}, "notes": ["BoltzTraP2 interpolated the bands from 198 irreducible k-points. The sums over the Fermi surface are at 300 K, without spin–orbit coupling. The plasma frequency is Drude's, unscreened. All electrons are taken to have one mean free path λ, which isn't calculated. Correlations that make electrons heavier are left out.", "These are the figures of the magnetic order that is given, and can change much with that order."], "caution": "The crystal's structure or ground state is in some doubt; see the notes after the results.", "values": {"plasma_frequency_eV": 1.8, "rms_fermi_velocity_1e5_m_per_s": 2.78, "resistivity_times_mean_free_path_1e-16_ohm_m2": 46.0, "lowest_plasma_frequency_eV": 1.49, "highest_plasma_frequency_eV": 2.16, "resistivity_times_mean_free_path_along_best_axis_1e-16_ohm_m2": 32.6, "resistivity_times_mean_free_path_along_worst_axis_1e-16_ohm_m2": 67.9, "spin_polarisation_of_current_percent": 22}, "structure": {"cell": {"a": 4.653, "b": 6.612, "c": 9.547}, "sites": [["Ag", "1a", 0, 0, 0], ["Ba", "1e", 0, 0.5, 0], ["Ba", "1g", 0, 0.5, 0.5], ["Ba", "2s", 0.5, 0, 0.261], ["Se", "1c", 0, 0, 0.5], ["Se", "2t", 0.5, 0.5, 0.2519]], "relaxed_in": "r²SCAN+rVV10", "starting_structure": "a calculated one from the Open Quantum Materials Database"}, "ground_state": {"method": "r²SCAN+rVV10", "program": "dft", "energy_above_hull_meV_per_atom": 100, "magnetic_order": "ferromagnetic", "kind_of_order_is_decided_in_this_method": false}, "notes_on_the_results": {"notes": ["The plasma frequency is 2.16 eV along a, 1.69 along b and 1.49 along c, with a root mean square of 1.80.", "The resistivity times λ is 32.6 × 10⁻¹⁶ Ω m² along a, 50.6 along b and 67.9 along c, with a harmonic mean of 46.0.", "The mean plasma frequency is 1.41 eV for the majority spin and 1.12 eV for the minority spin, which add in squares. In these sums the two spins have 0.31 and 0.28 states per eV and atom, with root-mean-square velocities of 2.99 and 2.53 × 10⁵ m/s. With one relaxation time, the current's spin polarisation is 22%, in favour of the majority spin.", "The remaining notes are on the crystal's structure and ground state.", "The crystal's relaxation began in space group P2/m with 8 atoms in the primitive cell, and ended within 0.03 Å of the higher symmetry of space group Pmmm.", "The magnetic order is undecided, since no order with opposed spins was tried. DFT often gives a metal weak moments that the real one lacks, so this one's may not be real."]}, "run_times": {"this_property": ["r²SCAN+rVV10 single point with band energies, 3 runs (8 atoms, 320 k-points, spin-polarised): from 17 s (bands at 78 k-points) to 71 s (bands at 320 k-points) on 16 vCPUs, summing to 1.9 min.", "BoltzTraP2, band interpolation and Boltzmann transport, 2 runs (8 atoms, 6 bands): 2 s (78 irreducible k-points) and 2 s (198 irreducible k-points) on 4 vCPUs (Intel Xeon).", "Together these used 30 vCPU-minutes."]}}